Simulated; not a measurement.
{"material": "amorphous Al₀.₈Sr₀.₂O₁.₀₂N₀.₂₅ on InP", "family": "amorphous insulators on silicon, germanium and other cubic channels", "design": {"channel": "InP", "host": "Al", "guest": "Sr", "share": 0.2, "nitrogen": 0.2}, "what": "one periodic stack of amorphous Al₀.₈Sr₀.₂O₁.₀₂N₀.₂₅ and InP(001), with two interfaces", "formula": "Al60In48Sr15N22O84P40", "method": "A stack is periodic, with two abrupt interfaces on InP(001), and has no native oxide, interlayer, hydrogen or fixed charge. Both of the channel's faces end in In. The insulator has just enough extra anions to take the electrons of the faces' cut bonds. The insulator was melted and quenched between the faces by the learned potential PET-MAD, with every mass set to 25 u, under restraints that keep the channel whole, its back bonds free of anions, the anions apart and the film unpolarised. Then r²SCAN relaxed it for up to about eight steps at one k-point, with the channel's inner planes held, and lined up the two sides by the potentials at their atoms. The insulator's edges are medians over 6 cells of the glass alone, which PET-MAD quenched and r²SCAN relaxed. They are from PBE0 with 1/ε∞ of exact exchange, in one snapshot of PET-MAD's zero-point and 300 K vibrations. The channel's edges are HSE06's at r²SCAN's lattice, with the valence edge raised as spin–orbit coupling raises r²SCAN's. The code is our DFT code, but for the channel's lattice and spin–orbit shift and the glass's ε∞, which are VASP's.", "check_against_measurements": {"summary": "This method failed its check, against internal photoemission from one group on 12 channels and photoemission from seven groups on silicon. Between channels, a change in the insulator's conduction edge over the channel's valence edge was 0.68 eV off (root mean square), where 0.5 was allowed and predicting no change gives 0.70. A change of insulator was 0.69 eV off for electrons, against 0.64, and 0.87 for holes, against 0.92. Without silica, both were about twice as far off as predicting no change. Against internal photoemission, the conduction edges of insulators other than silica lay 0.5 eV too low on silicon, on average, and 0.5 eV too high on germanium. Barriers for holes were 0.7 eV too high on average, and Al₂O₃'s and HfO₂'s on silicon 0.9 to 2.3 eV too high. Nine of the alloy channels weren't compared, SiGe among them. The channel's gap, which the barrier for electrons subtracts, is unchecked, as are the density, the permittivity and the bonds.", "properties": {}}, "caveats": ["The potential feels no long-range field, and it sets where the ions near the interface end up, and so the interface's dipole. Melting eight pairs again in r²SCAN moved their mean barriers by up to 0.7 eV, and the standard errors leave that out.", "A stack has a gap if r²SCAN gives it over 0.3 eV at its one k-point. The others are averaged in, and the mean is unsound if they are the majority.", "By our own rule, a cell is partly crystallised if its cations' strongest Bragg peak is over half a perfect crystal's. Glassy ones have 0.15 to 0.4 of it, and some lie between.", "The hybrid's gaps of these glasses can miss those of real films by about 2 eV either way. Silica's is 9.9 eV against a measured 8.9 (Afanas'ev and Stesmans, 2000)."], "against_photoemission": "This very pair wasn't compared. In the check's Al₂O₃ on InP, the insulator's conduction edge over the channel's valence edge is within 0.1 eV of one group's measured value, and the barrier for holes is 1.08 eV above what follows from that group's gap of the insulator. Nitrogen moves the valence edge, and this design may miss by another amount.", "this_stack": {"electron_barrier_ev": 2.407, "hole_barrier_ev": 1.76, "r2scan_gap_at_one_k_point_ev": 1.715}, "mean_of_all_stacks": {"electron_barrier_ev": 2.385, "hole_barrier_ev": 1.777, "percent_with_a_gap": 80.0}, "partly_crystallised": false, "strongest_bragg_peak_of_the_cations": 0.1, "mean_atom_of_the_channel_faces": {"bonds_to_insulator_anions": 2.375, "bonds_to_insulator_cations": 0.625, "bonds_along_the_face": 0.0, "share_with_under_four_bonds": 0.0}, "largest_force_left_ev_angstrom": 0.055, "quench_ps": 13.8, "structure_from_learned_potential": {"lattice_angstrom": [[11.81, 0.0, 0.0], [0.0, 11.81, 0.0], [0.0, 0.0, 35.567]], "sites_fractional": [["In", 0.0111, 0.0355, 0.4158], ["In", 0.2611, 0.2573, 0.4002], ["In", 0.0372, 0.5419, 0.4127], ["In", 0.2579, 0.7713, 0.4064], ["In", 0.5106, 0.0049, 0.42], ["In", 0.6971, 0.2495, 0.4296], ["In", 0.501, 0.5313, 0.4196], ["In", 0.7498, 0.7462, 0.4154], ["P", 0.1307, 0.3946, 0.3683], ["P", 0.3927, 0.1211, 0.3719], ["P", 0.1192, 0.894, 0.3728], ["P", 0.3825, 0.635, 0.3713], ["P", 0.6214, 0.3865, 0.3773], ["P", 0.8612, 0.1437, 0.3792], ["P", 0.6295, 0.8795, 0.3749], ["P", 0.88, 0.63, 0.3746], ["In", 0.9954, 0.2516, 0.3341], ["In", 0.2544, 0.0048, 0.3308], ["In", 0.0027, 0.7571, 0.3317], ["In", 0.2611, 0.5105, 0.3291], ["In", 0.5111, 0.2602, 0.332], ["In", 0.7567, 0.0085, 0.3344], ["In", 0.5093, 0.7592, 0.3312], ["In", 0.7511, 0.497, 0.3333], ["P", 0.125, 0.125, 0.2905], ["P", 0.375, 0.375, 0.2905], ["P", 0.125, 0.625, 0.2905], ["P", 0.375, 0.875, 0.2905], ["P", 0.625, 0.125, 0.2905], ["P", 0.875, 0.375, 0.2905], ["P", 0.625, 0.625, 0.2905], ["P", 0.875, 0.875, 0.2905], ["In", 0.0, 0.0, 0.249], ["In", 0.25, 0.25, 0.249], ["In", 0.0, 0.5, 0.249], ["In", 0.25, 0.75, 0.249], ["In", 0.5, 0.0, 0.249], ["In", 0.75, 0.25, 0.249], ["In", 0.5, 0.5, 0.249], ["In", 0.75, 0.75, 0.249], ["P", 0.125, 0.375, 0.2075], ["P", 0.375, 0.125, 0.2075], ["P", 0.125, 0.875, 0.2075], ["P", 0.375, 0.625, 0.2075], ["P", 0.625, 0.375, 0.2075], ["P", 0.875, 0.125, 0.2075], ["P", 0.625, 0.875, 0.2075], ["P", 0.875, 0.625, 0.2075], ["In", 0.0, 0.25, 0.166], ["In", 0.25, 0.0, 0.166], ["In", 0.0, 0.75, 0.166], ["In", 0.25, 0.5, 0.166], ["In", 0.5, 0.25, 0.166], ["In", 0.75, 0.0, 0.166], ["In", 0.5, 0.75, 0.166], ["In", 0.75, 0.5, 0.166], ["P", 0.125, 0.125, 0.1245], ["P", 0.375, 0.375, 0.1245], ["P", 0.125, 0.625, 0.1245], ["P", 0.375, 0.875, 0.1245], ["P", 0.625, 0.125, 0.1245], ["P", 0.875, 0.375, 0.1245], ["P", 0.625, 0.625, 0.1245], ["P", 0.875, 0.875, 0.1245], ["In", 0.0052, 0.9929, 0.0848], ["In", 0.2482, 0.2508, 0.0849], ["In", 0.9908, 0.5074, 0.0814], ["In", 0.2482, 0.7486, 0.0819], ["In", 0.5067, 0.997, 0.0838], ["In", 0.7456, 0.2565, 0.0819], ["In", 0.5012, 0.5003, 0.0822], ["In", 0.7449, 0.7553, 0.0812], ["P", 0.1138, 0.3668, 0.0438], ["P", 0.3851, 0.1336, 0.0467], ["P", 0.1246, 0.8766, 0.0378], ["P", 0.3736, 0.6221, 0.0409], ["P", 0.6224, 0.3814, 0.0357], ["P", 0.8814, 0.1245, 0.0475], ["P", 0.6304, 0.8878, 0.0385], ["P", 0.8659, 0.6324, 0.0366], ["In", 0.0303, 0.2079, 0.0037], ["In", 0.2815, 0.9978, 0.0053], ["In", 0.9657, 0.786, 0.998], ["In", 0.2538, 0.4749, 0.0068], ["In", 0.4794, 0.2656, 0.9972], ["In", 0.7628, 0.034, 0.9978], ["In", 0.494, 0.7621, 0.002], ["In", 0.736, 0.5121, 0.9906], ["O", 0.8624, 0.912, 0.971], ["Al", 0.5255, 0.0186, 0.872], ["Al", 0.1281, 0.6304, 0.7445], ["O", 0.1156, 0.182, 0.4247], ["N", 0.6007, 0.5097, 0.572], ["O", 0.4094, 0.5557, 0.8423], ["Al", 0.8451, 0.7157, 0.5051], ["O", 0.6238, 0.0983, 0.6769], ["Al", 0.8758, 0.4634, 0.811], ["Al", 0.6345, 0.7431, 0.4851], ["Sr", 0.4552, 0.7087, 0.5608], ["O", 0.6325, 0.1268, 0.9744], ["N", 0.8962, 0.962, 0.8103], ["Al", 0.7499, 0.0989, 0.7002], ["O", 0.632, 0.7659, 0.5915], ["N", 0.2383, 0.5374, 0.7266], ["Sr", 0.6378, 0.957, 0.6058], ["N", 0.3816, 0.3906, 0.5307], ["O", 0.774, 0.368, 0.4662], ["O", 0.7314, 0.1497, 0.8356], ["Al", 0.6756, 0.2358, 0.8729], ["O", 0.0406, 0.0655, 0.6497], ["O", 0.7069, 0.6667, 0.5232], ["N", 0.9012, 0.9506, 0.8849], ["Al", 0.2607, 0.4737, 0.5513], ["N", 0.3361, 0.3616, 0.9663], ["Al", 0.7871, 0.9982, 0.8457], ["N", 0.7657, 0.8191, 0.4696], ["Sr", 0.2396, 0.7518, 0.9374], ["N", 0.2341, 0.242, 0.6343], ["O", 0.6352, 0.3739, 0.8593], ["Al", 0.8731, 0.3127, 0.6459], ["O", 0.2199, 0.0133, 0.7645], ["O", 0.0131, 0.4295, 0.797], ["Al", 0.9834, 0.1043, 0.5034], ["O", 0.3319, 0.7805, 0.8761], ["Al", 0.4255, 0.0018, 0.5485], ["O", 0.2437, 0.9669, 0.6317], ["N", 0.4571, 0.3146, 0.6908], ["O", 0.1658, 0.5133, 0.5125], ["Al", 0.2946, 0.4636, 0.8435], ["O", 0.8711, 0.4222, 0.9683], ["N", 0.0657, 0.2423, 0.5046], ["O", 0.0879, 0.2242, 0.7702], ["Al", 0.87, 0.9895, 0.7628], ["O", 0.4661, 0.4582, 0.7491], ["N", 0.9067, 0.8342, 0.5318], ["Al", 0.7348, 0.4865, 0.6908], ["O", 0.2709, 0.7464, 0.4986], ["Al", 0.8766, 0.8538, 0.9244], ["Al", 0.662, 0.0748, 0.5014], ["O", 0.9876, 0.7549, 0.9388], ["Al", 0.6292, 0.8451, 0.8898], ["Al", 0.393, 0.789, 0.6913], ["Al", 0.4903, 0.0467, 0.679], ["Al", 0.1028, 0.0943, 0.7499], ["Sr", 0.6063, 0.4776, 0.8006], ["O", 0.3366, 0.1037, 0.5693], ["O", 0.8464, 0.0184, 0.6019], ["O", 0.5695, 0.1493, 0.8938], ["Sr", 0.4803, 0.0239, 0.7873], ["Al", 0.7218, 0.2131, 0.7873], ["O", 0.1842, 0.5557, 0.959], ["O", 0.3536, 0.5505, 0.464], ["N", 0.6038, 0.1133, 0.4555], ["Al", 0.7457, 0.4367, 0.886], ["Sr", 0.8789, 0.2211, 0.5634], ["Sr", 0.9258, 0.3513, 0.7382], ["N", 0.0072, 0.5765, 0.7177], ["O", 0.1506, 0.6535, 0.4388], ["O", 0.9993, 0.994, 0.7371], ["O", 0.8476, 0.1821, 0.6699], ["O", 0.4106, 0.1359, 0.956], ["Sr", 0.9593, 0.6405, 0.6467], ["Al", 0.2289, 0.6147, 0.4794], ["O", 0.0154, 0.4141, 0.4535], ["Sr", 0.1249, 0.8755, 0.5234], ["Al", 0.2878, 0.1048, 0.6148], ["O", 0.1472, 0.3841, 0.569], ["Sr", 0.6337, 0.465, 0.5026], ["O", 0.5031, 0.3905, 0.4561], ["O", 0.244, 0.3754, 0.8083], ["O", 0.3816, 0.5997, 0.9222], ["O", 0.7423, 0.7831, 0.9162], ["Al", 0.0978, 0.9244, 0.6406], ["Al", 0.5481, 0.3354, 0.7322], ["O", 0.4178, 0.1146, 0.641], ["Al", 0.875, 0.6409, 0.7389], ["O", 0.7789, 0.2956, 0.9049], ["O", 0.0753, 0.2494, 0.8515], ["O", 0.921, 0.4144, 0.5286], ["O", 0.042, 0.8693, 0.599], ["N", 0.8143, 0.0788, 0.509], ["Al", 0.2915, 0.4844, 0.9303], ["Al", 0.1013, 0.3169, 0.8097], ["O", 0.0507, 0.835, 0.6764], ["O", 0.8741, 0.7994, 0.7369], ["Al", 0.3681, 0.8766, 0.6286], ["O", 0.458, 0.693, 0.7203], ["N", 0.4792, 0.8952, 0.6652], ["Al", 0.1119, 0.2035, 0.6666], ["O", 0.7194, 0.5312, 0.9228], ["N", 0.0005, 0.983, 0.4708], ["O", 0.2209, 0.2115, 0.9081], ["O", 0.3387, 0.8556, 0.7998], ["O", 0.7944, 0.3424, 0.7944], ["Al", 0.3732, 0.4099, 0.4794], ["N", 0.3385, 0.5516, 0.5865], ["O", 0.5622, 0.7078, 0.8895], ["O", 0.4025, 0.5387, 0.6682], ["O", 0.6396, 0.4787, 0.6523], ["Al", 0.2964, 0.8934, 0.8459], ["O", 0.103, 0.3318, 0.6966], ["O", 0.0126, 0.2891, 0.6288], ["Al", 0.1375, 0.3202, 0.8893], ["Al", 0.9375, 0.9372, 0.5711], ["Al", 0.1409, 0.3705, 0.6192], ["Sr", 0.9982, 0.5398, 0.9241], ["Sr", 0.2804, 0.325, 0.7426], ["Al", 0.7085, 0.4621, 0.6073], ["O", 0.0195, 0.0476, 0.5484], ["O", 0.1455, 0.9234, 0.8518], ["O", 0.4191, 0.0737, 0.7218], ["O", 0.4571, 0.3572, 0.6171], ["O", 0.3599, 0.8602, 0.979], ["N", 0.7708, 0.1038, 0.7511], ["O", 0.8509, 0.4955, 0.8584], ["Al", 0.2844, 0.022, 0.7188], ["Al", 0.4577, 0.4448, 0.5758], ["O", 0.8073, 0.9687, 0.6793], ["O", 0.3207, 0.7399, 0.6459], ["O", 0.8253, 0.5685, 0.7787], ["Al", 0.8909, 0.448, 0.4811], ["O", 0.8884, 0.5968, 0.4792], ["Al", 0.6947, 0.6463, 0.5742], ["O", 0.8003, 0.5825, 0.6019], ["O", 0.9159, 0.1708, 0.9604], ["O", 0.1795, 0.1311, 0.9782], ["Al", 0.2938, 0.5852, 0.6351], ["Al", 0.0649, 0.3893, 0.527], ["O", 0.3788, 0.8755, 0.4357], ["Al", 0.9996, 0.9249, 0.8449], ["Al", 0.8615, 0.931, 0.4916], ["Al", 0.5009, 0.431, 0.6592], ["O", 0.6146, 0.6556, 0.974], ["O", 0.7697, 0.6264, 0.7019], ["N", 0.1143, 0.7745, 0.7584], ["Sr", 0.0465, 0.1021, 0.9089], ["N", 0.2168, 0.4518, 0.8864], ["O", 0.3411, 0.9706, 0.5089], ["Sr", 0.2742, 0.1884, 0.5153], ["N", 0.6413, 0.9388, 0.8495], ["O", 0.568, 0.0394, 0.5384], ["O", 0.4209, 0.8954, 0.5832], ["Al", 0.8916, 0.0483, 0.6484], ["O", 0.5438, 0.9468, 0.9176], ["N", 0.1535, 0.5117, 0.6429], ["Al", 0.8865, 0.3025, 0.9399], ["O", 0.5074, 0.7968, 0.5001], ["O", 0.5773, 0.248, 0.7731], ["O", 0.0189, 0.3339, 0.9196], ["O", 0.7802, 0.3322, 0.6078], ["Al", 0.1024, 0.2912, 0.4579], ["O", 0.2944, 0.873, 0.7169], ["Al", 0.392, 0.5587, 0.7204], ["Al", 0.541, 0.0838, 0.9397], ["Al", 0.2374, 0.8581, 0.7655], ["Al", 0.654, 0.6603, 0.9269], ["Al", 0.3763, 0.846, 0.4841], ["Al", 0.123, 0.4842, 0.6934], ["Al", 0.3879, 0.2601, 0.6494], ["Al", 0.4195, 0.6591, 0.8788], ["O", 0.6195, 0.6413, 0.4477], ["Sr", 0.6826, 0.8055, 0.6983], ["O", 0.2583, 0.3236, 0.4586], ["O", 0.6819, 0.3958, 0.7242], ["O", 0.395, 0.0107, 0.8508], ["O", 0.8626, 0.4297, 0.674], ["Al", 0.0161, 0.842, 0.7247], ["O", 0.179, 0.1203, 0.7051], ["Al", 0.2829, 0.2159, 0.9512]]}, "structure_after_r2scan": {"lattice_angstrom": [[11.81, 0.0, 0.0], [0.0, 11.81, 0.0], [0.0, 0.0, 35.567]], "sites_fractional": [["In", 0.0027, 0.0243, 0.4149], ["In", 0.253, 0.2479, 0.3993], ["In", 0.0229, 0.5376, 0.4197], ["In", 0.2554, 0.7607, 0.408], ["In", 0.5053, 0.9943, 0.4215], ["In", 0.6613, 0.2529, 0.4347], ["In", 0.4987, 0.5176, 0.4191], ["In", 0.7426, 0.7386, 0.4145], ["P", 0.1234, 0.3933, 0.3711], ["P", 0.3908, 0.1151, 0.3728], ["P", 0.1199, 0.8857, 0.3735], ["P", 0.3796, 0.6281, 0.3719], ["P", 0.6201, 0.3816, 0.3768], ["P", 0.8565, 0.1405, 0.3796], ["P", 0.6261, 0.876, 0.3751], ["P", 0.8792, 0.6255, 0.3752], ["In", 0.9923, 0.2478, 0.3353], ["In", 0.2515, 0.0007, 0.3311], ["In", 0.0013, 0.7532, 0.3318], ["In", 0.2544, 0.5043, 0.3302], ["In", 0.5069, 0.2555, 0.3321], ["In", 0.7565, 0.0073, 0.3346], ["In", 0.5048, 0.7549, 0.3317], ["In", 0.7509, 0.4955, 0.3333], ["P", 0.125, 0.125, 0.2905], ["P", 0.375, 0.375, 0.2905], ["P", 0.125, 0.625, 0.2905], ["P", 0.375, 0.875, 0.2905], ["P", 0.625, 0.125, 0.2905], ["P", 0.875, 0.375, 0.2905], ["P", 0.625, 0.625, 0.2905], ["P", 0.875, 0.875, 0.2905], ["In", 0.0, 0.0, 0.249], ["In", 0.25, 0.25, 0.249], ["In", 0.0, 0.5, 0.249], ["In", 0.25, 0.75, 0.249], ["In", 0.5, 0.0, 0.249], ["In", 0.75, 0.25, 0.249], ["In", 0.5, 0.5, 0.249], ["In", 0.75, 0.75, 0.249], ["P", 0.125, 0.375, 0.2075], ["P", 0.375, 0.125, 0.2075], ["P", 0.125, 0.875, 0.2075], ["P", 0.375, 0.625, 0.2075], ["P", 0.625, 0.375, 0.2075], ["P", 0.875, 0.125, 0.2075], ["P", 0.625, 0.875, 0.2075], ["P", 0.875, 0.625, 0.2075], ["In", 0.0, 0.25, 0.166], ["In", 0.25, 0.0, 0.166], ["In", 0.0, 0.75, 0.166], ["In", 0.25, 0.5, 0.166], ["In", 0.5, 0.25, 0.166], ["In", 0.75, 0.0, 0.166], ["In", 0.5, 0.75, 0.166], ["In", 0.75, 0.5, 0.166], ["P", 0.125, 0.125, 0.1245], ["P", 0.375, 0.375, 0.1245], ["P", 0.125, 0.625, 0.1245], ["P", 0.375, 0.875, 0.1245], ["P", 0.625, 0.125, 0.1245], ["P", 0.875, 0.375, 0.1245], ["P", 0.625, 0.625, 0.1245], ["P", 0.875, 0.875, 0.1245], ["In", 0.0067, 0.9906, 0.0843], ["In", 0.2484, 0.2495, 0.0849], ["In", 0.9912, 0.5066, 0.0814], ["In", 0.2483, 0.7472, 0.0814], ["In", 0.5093, 0.9943, 0.0833], ["In", 0.7457, 0.2555, 0.0821], ["In", 0.5024, 0.4985, 0.0821], ["In", 0.745, 0.7546, 0.0806], ["P", 0.1117, 0.3633, 0.0439], ["P", 0.3844, 0.1303, 0.0471], ["P", 0.1227, 0.8722, 0.0368], ["P", 0.3734, 0.6181, 0.0408], ["P", 0.6216, 0.3762, 0.0356], ["P", 0.8797, 0.1221, 0.048], ["P", 0.6359, 0.8899, 0.0373], ["P", 0.8623, 0.6251, 0.0364], ["In", 0.0269, 0.2045, 0.0037], ["In", 0.284, 0.9929, 0.0051], ["In", 0.9604, 0.7783, 0.998], ["In", 0.2568, 0.4655, 0.0071], ["In", 0.48, 0.2566, 0.997], ["In", 0.7728, 0.0433, 0.993], ["In", 0.4993, 0.758, 0.0039], ["In", 0.7336, 0.5039, 0.9896], ["O", 0.8587, 0.9034, 0.9705], ["Al", 0.5155, 0.0059, 0.8721], ["Al", 0.1255, 0.6008, 0.7439], ["O", 0.1113, 0.167, 0.4239], ["N", 0.6017, 0.4899, 0.5729], ["O", 0.3954, 0.5422, 0.8431], ["Al", 0.8509, 0.6951, 0.5035], ["O", 0.6277, 0.0687, 0.6774], ["Al", 0.8767, 0.4405, 0.8121], ["Al", 0.6385, 0.7229, 0.4863], ["Sr", 0.4605, 0.685, 0.5645], ["O", 0.6259, 0.123, 0.9736], ["N", 0.8844, 0.9421, 0.8109], ["Al", 0.7552, 0.0781, 0.6995], ["O", 0.6428, 0.7439, 0.5924], ["N", 0.2364, 0.5065, 0.7273], ["Sr", 0.642, 0.9377, 0.6049], ["N", 0.388, 0.3697, 0.5304], ["O", 0.7648, 0.3555, 0.4703], ["O", 0.7255, 0.1319, 0.836], ["Al", 0.6682, 0.222, 0.872], ["O", 0.0453, 0.0394, 0.651], ["O", 0.7154, 0.643, 0.5232], ["N", 0.8898, 0.9369, 0.8854], ["Al", 0.2653, 0.45, 0.5512], ["N", 0.3351, 0.3478, 0.9667], ["Al", 0.7759, 0.9814, 0.846], ["N", 0.767, 0.7992, 0.47], ["Sr", 0.2411, 0.7342, 0.942], ["N", 0.2354, 0.2137, 0.6346], ["O", 0.6308, 0.3607, 0.8584], ["Al", 0.8755, 0.2879, 0.6448], ["O", 0.2231, 0.9825, 0.7658], ["O", 0.0121, 0.4016, 0.7982], ["Al", 0.9825, 0.083, 0.5031], ["O", 0.3178, 0.7624, 0.8796], ["Al", 0.4276, 0.9786, 0.5503], ["O", 0.2458, 0.9379, 0.6329], ["N", 0.4577, 0.285, 0.6911], ["O", 0.1706, 0.491, 0.5127], ["Al", 0.2867, 0.4445, 0.8439], ["O", 0.8656, 0.4106, 0.9666], ["N", 0.0617, 0.222, 0.5054], ["O", 0.0889, 0.1941, 0.7718], ["Al", 0.8754, 0.9899, 0.7649], ["O", 0.4636, 0.4293, 0.7495], ["N", 0.9125, 0.812, 0.5306], ["Al", 0.7339, 0.4569, 0.6905], ["O", 0.2811, 0.7198, 0.5], ["Al", 0.8671, 0.8385, 0.9246], ["Al", 0.6626, 0.0568, 0.503], ["O", 0.9775, 0.7393, 0.9394], ["Al", 0.619, 0.8317, 0.8901], ["Al", 0.396, 0.7594, 0.6928], ["Al", 0.4942, 0.0181, 0.6808], ["Al", 0.1096, 0.0667, 0.7504], ["Sr", 0.615, 0.4564, 0.7964], ["O", 0.3393, 0.0805, 0.5711], ["O", 0.8525, 0.9942, 0.6014], ["O", 0.5599, 0.1372, 0.8933], ["Sr", 0.4748, 0.9644, 0.7893], ["Al", 0.7183, 0.1953, 0.7875], ["O", 0.1812, 0.5391, 0.9594], ["O", 0.3563, 0.522, 0.4626], ["N", 0.5956, 0.1006, 0.4589], ["Al", 0.7394, 0.4226, 0.8858], ["Sr", 0.8864, 0.1982, 0.5641], ["Sr", 0.923, 0.3209, 0.7389], ["N", 0.0063, 0.5428, 0.7174], ["O", 0.1516, 0.6411, 0.4419], ["O", 0.0015, 0.9691, 0.7393], ["O", 0.8503, 0.1575, 0.6683], ["O", 0.4019, 0.1167, 0.9574], ["Sr", 0.9636, 0.6128, 0.6471], ["Al", 0.2356, 0.5913, 0.4797], ["O", 0.0119, 0.393, 0.4552], ["Sr", 0.1257, 0.8533, 0.5176], ["Al", 0.2889, 0.0755, 0.6163], ["O", 0.1532, 0.3575, 0.5682], ["Sr", 0.6223, 0.4536, 0.5037], ["O", 0.5065, 0.363, 0.4547], ["O", 0.2412, 0.3487, 0.8103], ["O", 0.3784, 0.5811, 0.9233], ["O", 0.7318, 0.7699, 0.9167], ["Al", 0.1004, 0.8966, 0.6419], ["Al", 0.5465, 0.3081, 0.7325], ["O", 0.4177, 0.0848, 0.6432], ["Al", 0.8747, 0.6097, 0.7381], ["O", 0.7708, 0.2806, 0.9049], ["O", 0.0695, 0.226, 0.8532], ["O", 0.9245, 0.4011, 0.5301], ["O", 0.0417, 0.8437, 0.6006], ["N", 0.8152, 0.057, 0.5099], ["Al", 0.2869, 0.4669, 0.9301], ["Al", 0.0995, 0.2892, 0.8108], ["O", 0.0544, 0.8096, 0.6781], ["O", 0.8755, 0.7622, 0.734], ["Al", 0.3722, 0.8505, 0.6305], ["O", 0.4556, 0.6636, 0.723], ["N", 0.4821, 0.8665, 0.6675], ["Al", 0.1165, 0.1746, 0.6676], ["O", 0.7062, 0.5164, 0.9223], ["N", 0.9988, 0.9645, 0.4696], ["O", 0.2182, 0.1934, 0.9089], ["O", 0.3282, 0.8213, 0.8032], ["O", 0.7921, 0.3224, 0.7962], ["Al", 0.3753, 0.381, 0.4787], ["N", 0.3415, 0.5255, 0.5873], ["O", 0.5501, 0.6961, 0.8902], ["O", 0.4032, 0.5106, 0.6692], ["O", 0.639, 0.4494, 0.6522], ["Al", 0.283, 0.8715, 0.848], ["O", 0.1004, 0.2999, 0.6972], ["O", 0.0134, 0.2637, 0.6267], ["Al", 0.133, 0.2997, 0.89], ["Al", 0.9445, 0.9121, 0.5707], ["Al", 0.1435, 0.342, 0.6187], ["Sr", 0.9995, 0.5238, 0.922], ["Sr", 0.2818, 0.2985, 0.7445], ["Al", 0.7094, 0.437, 0.6074], ["O", 0.026, 0.0219, 0.5471], ["O", 0.1332, 0.905, 0.8533], ["O", 0.4267, 0.0394, 0.7246], ["O", 0.4582, 0.3296, 0.6173], ["O", 0.3604, 0.8506, 0.9815], ["N", 0.781, 0.1004, 0.7499], ["O", 0.8523, 0.4751, 0.8598], ["Al", 0.2907, 0.9914, 0.7205], ["Al", 0.4601, 0.4202, 0.5767], ["O", 0.8152, 0.947, 0.6804], ["O", 0.3249, 0.7124, 0.6468], ["O", 0.8256, 0.5434, 0.7794], ["Al", 0.8881, 0.4281, 0.4829], ["O", 0.8985, 0.5781, 0.4764], ["Al", 0.7019, 0.623, 0.5746], ["O", 0.8035, 0.5556, 0.6028], ["O", 0.902, 0.1565, 0.9616], ["O", 0.1729, 0.1245, 0.9796], ["Al", 0.2948, 0.5573, 0.636], ["Al", 0.0667, 0.3706, 0.527], ["O", 0.3804, 0.8589, 0.4382], ["Al", 0.9877, 0.9083, 0.8458], ["Al", 0.8619, 0.9113, 0.4915], ["Al", 0.5006, 0.4026, 0.6598], ["O", 0.6119, 0.6459, 0.9748], ["O", 0.7667, 0.5953, 0.7021], ["N", 0.1104, 0.7437, 0.7592], ["Sr", 0.0413, 0.0837, 0.9096], ["N", 0.2079, 0.434, 0.887], ["O", 0.3419, 0.9453, 0.5113], ["Sr", 0.2682, 0.1663, 0.5185], ["N", 0.6289, 0.9225, 0.8489], ["O", 0.57, 0.0175, 0.54], ["O", 0.4275, 0.8734, 0.5857], ["Al", 0.8965, 0.0236, 0.648], ["O", 0.5382, 0.9358, 0.918], ["N", 0.1552, 0.4817, 0.6433], ["Al", 0.879, 0.2883, 0.9393], ["O", 0.5131, 0.775, 0.5032], ["O", 0.5763, 0.2277, 0.774], ["O", 0.0163, 0.311, 0.9217], ["O", 0.78, 0.3064, 0.6072], ["Al", 0.0996, 0.2706, 0.4586], ["O", 0.2981, 0.842, 0.7193], ["Al", 0.3897, 0.5299, 0.7213], ["Al", 0.5337, 0.0726, 0.9398], ["Al", 0.2339, 0.8255, 0.7665], ["Al", 0.6431, 0.6467, 0.9268], ["Al", 0.383, 0.8232, 0.4862], ["Al", 0.1224, 0.4525, 0.6936], ["Al", 0.3894, 0.2316, 0.6496], ["Al", 0.4087, 0.6431, 0.8796], ["O", 0.6167, 0.6247, 0.4484], ["Sr", 0.694, 0.7796, 0.6953], ["O", 0.257, 0.2994, 0.4598], ["O", 0.68, 0.3705, 0.725], ["O", 0.3852, 0.9861, 0.8514], ["O", 0.8616, 0.4006, 0.6743], ["Al", 0.013, 0.8151, 0.7259], ["O", 0.1869, 0.0918, 0.7063], ["Al", 0.2787, 0.2034, 0.952]]}, "definitions": "The barrier for holes is the channel's valence edge less the insulator's, and that for electrons is the insulator's conduction edge less the channel's. By our own rule, the glass's valence edge passes over one filled level for every 20 anions, which in oxides usually puts it 0.2 to 0.7 eV under the highest, and with nitrogen can put it further. Its conduction edge passes over up to as many empty levels that are spread over fewer than ten atoms.", "run_times": ["r²SCAN and HSE06 on the channel's crystal in our DFT code (8 atoms): 28 s on 16 vCPUs (AMD EPYC).", "melt, quench and vibrations of the glass with PET-MAD, 6 runs (125 atoms): 2,870 to 3,798 s each on 4 vCPUs (AMD EPYC).", "r²SCAN relaxation of the glass in our DFT code, 6 runs (125 atoms): 158 to 760 s each on 16 vCPUs (AMD EPYC, Intel Xeon).", "levels of the glass in our DFT code, once with HSE06 and twice with dielectric-dependent PBE0, 6 runs (125 atoms): 199 to 516 s each on 16 vCPUs (AMD EPYC, Intel Xeon).", "melt and quench of the insulator on the channel with PET-MAD, 10 runs (269 atoms): 1,172 to 1,693 s each on 16 vCPUs (AMD EPYC, Intel Xeon).", "r²SCAN relaxation of the stack in our DFT code, 10 runs (269 atoms): 198 to 366 s each on 16 vCPUs (AMD EPYC, Intel Xeon)."]}